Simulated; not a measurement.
{"formula": "Mg3Pd2In2", "space_group": "R-3m", "property": "Bader charges", "method": {"name": "r²SCAN, with Bader's analysis of the density", "program": "our DFT code", "known_error": "In our tests on over 100 crystals, our DFT code's and VASP's mean charges of an element differed by 0.01 e in the median, and by about 0.3 e at most, in perchlorates, where our DFT code's match a calculation with all the electrons."}, "notes": ["Sites are numbered by element in the order of the structure's list, and are given only where an element's atoms differ by 0.05 e or more.", "A Bader charge is not an oxidation state: in a salt it's usually smaller, and in an alloy it also counts how the atoms share the space.", "Our own script averages the atoms' charges, and gives any maximum of the density on a bond between two like atoms of a non-metal or metalloid to those atoms.", "Electrons between the atoms, as in an electride, count as an atom's unless the density has a maximum there."], "structure": {"cell": {"a": 4.658, "c": 21.425}, "sites": [["Mg", "3a", 0, 0, 0], ["Mg", "6c", 0, 0, 0.1361], ["Pd", "6c", 0, 0, 0.2623], ["In", "6c", 0, 0, 0.4013]], "relaxed_in": "r²SCAN", "starting_structure": "a calculated one from the Alexandria database"}, "values": {"mean_charges_e": {"Mg": 1.53, "Pd": -1.97, "In": -0.33}, "charges_of_unlike_sites_e": {"Mg1": 1.58, "Mg2": 1.51}, "mean_basin_volumes_Å3": {"Mg": 6.8, "Pd": 31.1, "In": 25.8}}, "ground_state": {"method": "r²SCAN", "program": "our DFT code", "energy_above_hull_meV_per_atom": 0, "magnetic_order": "none"}, "run_times": {"this_property": ["Our DFT code, r²SCAN single point with Bader charges (7 atoms, 864 k-points): 20 s on 4 vCPUs (AMD EPYC)."]}}